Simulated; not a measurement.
{"formula": "Ba2RhCu3Sb4", "space_group": "P-4m2", "property": "Mössbauer parameters", "of": {"nucleus": "121Sb"}, "method": {"name": "r²SCAN", "program": "dft", "known_error": "In our tests its isomer shifts missed 16 measured ones by 0.5 mm/s on average, and its quadrupole couplings missed 83 measured ones of various elements, three of them Sb's, by 10% in the median."}, "notes": ["The parameters are for atoms at rest. Velocities are for the γ ray of 37.13 keV. The coupling is eQVzz, for the ground level's tabulated quadrupole moment Q of −543 mb (Stone, IAEA, INDC(NDS)-0833, 2021). A site's number counts its element's sites in the structure's order.", "The isomer shift is against InSb, from the density at the nucleus by a straight line that is fitted to the measured shifts of 16 sites. In our tests that line put InSb itself at +0.47 mm/s, and not at zero. How well it ranks similar crystals hasn't been tested.", "Spin–orbit coupling is left out, which can move the gradients at and beside Sb. In our tests it moved some heavy elements' by next to nothing, and Bi's in Bi₂Se₃ by over half."], "values": {"sites": {"Sb1": {"isomer_shift_mm_per_s": -1.12, "quadrupole_coupling_mm_per_s": 13.33, "Vzz_1e21_V_per_m2": -30.4, "asymmetry": 0, "Vzz_axis": "along c"}, "Sb2": {"isomer_shift_mm_per_s": -1.14, "quadrupole_coupling_mm_per_s": 11.83, "Vzz_1e21_V_per_m2": -27.0, "asymmetry": 0, "Vzz_axis": "along c"}, "Sb3": {"isomer_shift_mm_per_s": 1.46, "quadrupole_coupling_mm_per_s": -1.25, "Vzz_1e21_V_per_m2": 2.86, "asymmetry": 0.33, "Vzz_axis": "along c (towards a neighbouring Cu)"}}, "mean_isomer_shift_mm_per_s": 0.16}, "structure": {"cell": {"a": 4.727, "c": 10.568}, "sites": [["Ba", "2g", 0, 0.5, 0.2429], ["Rh", "1a", 0, 0, 0], ["Cu", "1b", 0.5, 0.5, 0], ["Cu", "2g", 0, 0.5, 0.6252], ["Sb", "1c", 0.5, 0.5, 0.5], ["Sb", "1d", 0, 0, 0.5], ["Sb", "2g", 0, 0.5, 0.8804]], "relaxed_in": "r²SCAN", "starting_structure": "a calculated one from the Alexandria database"}, "ground_state": {"method": "r²SCAN", "program": "dft", "energy_above_hull_meV_per_atom": 93, "magnetic_order": "none"}, "notes_on_the_results": {"notes": ["By Löwdin's projections, Sb1's valence shell holds 1.69 s and 3.60 p electrons, of which the p orbital along the axis of Vzz holds 1.40 electrons, and the two across it 1.10 each on average; Sb2's valence shell holds 1.69 s and 3.59 p electrons, of which the p orbital along the axis of Vzz holds 1.37 electrons, and the two across it 1.11 each on average; Sb3's valence shell holds 1.55 s and 3.70 p electrons, of which the p orbital along the axis of Vzz holds 1.25 electrons, and the two across it 1.23 each on average. These counts move charge from anions to cations, so they compare only between sites with like neighbours, and to about 0.03 electron. In our tests such counts followed large changes of a gradient, but not always those of about 10%. In a few test crystals an s electron was worth about −19 mm/s of shift, and a p electron +1."]}, "run_times": {"this_property": ["r²SCAN single point with electric field gradients (10 atoms, 1,620 k-points): 44 s on 16 vCPUs (AMD EPYC).", "r²SCAN single point with electric field gradients (10 atoms, 768 k-points): 69 s on 4 vCPUs (AMD EPYC).", "r²SCAN single point (10 atoms, 384 k-points): 66 s on 4 vCPUs (AMD EPYC).", "Together these used 21 vCPU-minutes."]}}